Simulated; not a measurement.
{"formula": "CuGaSiSe4", "space_group": "I-4", "property": "Seebeck coefficient against doping and temperature", "of": {"carriers": "electrons"}, "method": {"name": "Boltzmann equation at a constant relaxation time, on r²SCAN's bands with spin–orbit coupling", "program": "The DFT code and BoltzTraP2 26.3.1", "known_error": "In our only tests with gaps over 1 eV in r²SCAN, on three oxides and TiCoSb, whose gaps reach 2.2 eV, it fell short of all 14 measured coefficients, typically by a third."}, "notes": ["BoltzTraP2 interpolated the bands from 256 k-points that symmetry leaves distinct, and misses further points near the edges by about 1 meV.", "Each mass is that of one parabolic band with as many electrons and the same conductivity or Seebeck coefficient.", "The values without an axis are for grains of all orientations side by side.", "While one sign of carrier conducts, the coefficient depends on how the relaxation time changes with energy, and not on its length. The second set of values has scattering in proportion to the density of states, which in doped crystals missed measurements by more, nearly always falling short, and sometimes had the wrong sign.", "Doping only moves the Fermi level in the static crystal's bands, which is crude at 10²¹ per cm³. Phonon drag and polarons are left out, and whether the crystal can be so doped or so heated isn't calculated.", "The remaining notes are on the crystal's structure and ground state.", "r²SCAN puts Cu's and Ag's filled d levels too high, so such a compound's gap is typically 0.6 to 1.1 eV too narrow, and can close."], "caution": "Some of these results are doubtful; see the notes after them.", "values": {"net_doping_per_cm3": [1e+18, 1e+19, 1e+20, 1e+21], "seebeck_coefficient_microvolt_per_K": {"300 K": [-319, -147, -79, -37], "600 K": [-457, -273, -146, -71], "900 K": [-563, -371, -209, -103]}, "seebeck_coefficient_with_scattering_by_density_of_states_microvolt_per_K": {"300 K": [-257, -87, -7, 28], "600 K": [-351, -162, -28, 36], "900 K": [-428, -235, -71, 23]}, "seebeck_coefficient_by_axis_microvolt_per_K": {"a": {"300 K": [-318, -146, -75, -38], "600 K": [-453, -268, -142, -74], "900 K": [-559, -367, -207, -106]}, "c": {"300 K": [-321, -154, -91, -33], "600 K": [-476, -293, -158, -61], "900 K": [-579, -386, -217, -91]}}, "conductivity_over_relaxation_time_1e18_per_ohm_m_s": {"300 K": [0.12, 1.1, 8.6, 46], "600 K": [0.098, 0.94, 7.7, 41], "900 K": [0.074, 0.73, 6.3, 36]}, "conductivity_over_relaxation_time_by_axis_1e18_per_ohm_m_s": {"a": {"300 K": [0.14, 1.4, 10, 52], "600 K": [0.12, 1.1, 9.1, 48], "900 K": [0.089, 0.87, 7.4, 42]}, "c": {"300 K": [0.059, 0.56, 5.5, 33], "600 K": [0.054, 0.53, 5.0, 28], "900 K": [0.045, 0.44, 4.1, 24]}}, "fermi_level_above_the_conduction_band_bottom_eV": {"300 K": [-0.03, 0.05, 0.2, 0.44], "600 K": [-0.13, 0.0, 0.17, 0.41], "900 K": [-0.27, -0.09, 0.11, 0.38]}, "conductivity_mass_in_electron_masses": {"300 K": [0.24, 0.26, 0.33, 0.62], "600 K": [0.29, 0.3, 0.37, 0.68], "900 K": [0.38, 0.39, 0.45, 0.78]}, "seebeck_mass_in_electron_masses": {"300 K": [0.25, 0.28, 0.59, 1.2], "600 K": [0.38, 0.41, 0.63, 1.2], "900 K": [0.57, 0.59, 0.75, 1.2]}, "highest_power_factor_over_relaxation_time_1e10_W_per_m_K2_s": {"300 K": 6.2, "600 K": 21, "900 K": 39}, "doping_at_that_power_factor_per_cm3": {"300 K": 1e+21, "600 K": 8e+20, "900 K": 8e+20}, "seebeck_coefficient_at_that_power_factor_microvolt_per_K": {"300 K": -37, "600 K": -76, "900 K": -113}, "with_a_coefficient_of_at_least_100_microvolt_per_K": {"highest_power_factor_over_relaxation_time_1e10_W_per_m_K2_s": {"300 K": 3.3, "600 K": 20}, "doping_at_that_power_factor_per_cm3": {"300 K": 3e+19, "600 K": 3e+20}, "seebeck_coefficient_at_that_power_factor_microvolt_per_K": {"300 K": -100, "600 K": -101}}, "gap_of_these_bands_eV": 1.82}, "structure": {"cell": {"a": 5.63, "c": 10.279}, "sites": [["Cu", "2a", 0, 0, 0], ["Ga", "2b", 0, 0, 0.5], ["Si", "2c", 0, 0.5, 0.25], ["Se", "8g", 0.2454, 0.2527, 0.1344]], "relaxed_in": "r²SCAN", "starting_structure": "a calculated one, made by putting other elements into a structure from the Materials Project or the Crystallography Open Database and relaxing it with the learned potential PET-OMat"}, "ground_state": {"method": "r²SCAN", "program": "dft", "energy_above_hull_meV_per_atom": 8, "magnetic_order": "none"}, "notes_on_the_results": {"notes": ["The bands have a gap of 1.82 eV, against a gap of 1.88 eV without spin–orbit coupling.", "Within 0.3 eV of their bottom, the conduction bands have minima at Γ (one valley) and at the zone-boundary point k = (0.5, 0.5, 0) (2 valleys, 0.15 eV higher). Here k is in the reciprocal axes of the conventional cell. Valleys with a barrier of under 15 meV between them count as one.", "The highest power factor is sought among the dopings of 10¹⁷ to 10²¹ per cm³ that give the coefficient the carriers' own sign, and leave the Fermi level within 0.5 eV of the gap. At 300 K it is still rising at one of those limits. At 300 and 600 K its coefficient is under 100 μV/K in size, so the carriers' own conduction of heat would leave a poor thermoelectric."]}, "run_times": {"this_property": ["r²SCAN+SOC single point with band energies, 3 runs (7 atoms, 4×4×4 k-mesh): from 14 s (bands at 39 k-points) to 33 s (bands at 152 k-points) on 16 vCPUs (AMD EPYC), summing to 70 s.", "r²SCAN+SOC single point with band energies (7 atoms, 4×4×4 k-mesh, bands at 3 k-points): 20 s on 4 vCPUs (AMD EPYC).", "BoltzTraP2, band interpolation and Boltzmann transport (7 atoms, 18 bands, 256 irreducible k-points): 19 s on 4 vCPUs (Intel Xeon).", "BoltzTraP2, band interpolation and search for valleys (7 atoms, 18 bands, 256 irreducible k-points): 14 s on 4 vCPUs (Intel Xeon).", "Together these used 22 vCPU-minutes."]}}